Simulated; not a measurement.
{"formula": "Ni5Ga3", "space_group": "Pbam", "property": "relaxed structure and formation energy", "method": {"name": "r²SCAN", "program": "dft", "known_error": "On alloys and other crystals with few anions or none in our tests, it missed measured formation enthalpies by 0.05 eV per atom and volumes by 1.5% on average. Its competing phases and elements may have used any of our builds. Put on one zero, their energies agreed within 0.13 meV per atom in nine of ten, but about one magnetic run in fifty ended in another state."}, "notes": ["A learned potential took the relaxation's first steps, and DFT finished it. No distortion of lower symmetry was looked for, except any that an order of spins or orbitals brings, so the crystal may be unstable against one.", "The hull is built from a list of measured and predicted phases of these elements, in the same method. Most of those were relaxed by a learned potential and then loosely by DFT, which in a few left the potential's cell as it was.", "In our tests the cohesive energies of 22 transition metals missed by 0.4 eV per atom on average, and a compound carries its elements' errors in proportion.", "The states at the Fermi level are averaged over about 0.1 eV.", "A label such as Ni1 counts that element's sites, in the structure's order.", "The formation energy is relative to ferromagnetic fcc Ni and α-Ga."], "structure": {"cell": {"a": 4.998, "b": 9.887, "c": 3.722}, "sites": [["Ni", "2a", 0, 0, 0], ["Ni", "4g", 0.0631, 0.2546, 0], ["Ni", "4h", 0.2022, 0.6122, 0.5], ["Ga", "2c", 0, 0.5, 0], ["Ga", "4h", 0.1838, 0.8593, 0.5]], "relaxed_in": "r²SCAN", "before_relaxation": {"source": "a guess, made by putting other elements into another crystal's structure, and relaxing or resizing it with learned potentials", "space_group": "Pbam", "cell": {"a": 5.01, "b": 9.869, "c": 3.719}, "sites": [["Ni", "2a", 0, 0, 0], ["Ni", "4g", 0.0661, 0.2544, 0], ["Ni", "4h", 0.2009, 0.6119, 0.5], ["Ga", "2c", 0, 0.5, 0], ["Ga", "4h", 0.1822, 0.8592, 0.5]]}}, "values": {"formation_energy_eV_per_atom": -0.357, "energy_above_hull_meV_per_atom": 0, "cohesive_energy_eV_per_atom": 4.33, "band_gap_eV": 0.0, "states_at_fermi_level_per_eV_per_atom": 0.53, "unenhanced_sommerfeld_coefficient_mJ_per_K2_per_mol_of_atoms": 1.25, "density_g_per_cm3": 9.08, "volume_Å3_per_atom": 11.5, "magnetic_order": "none", "dimensions_of_bonding": 3, "is_polar": false, "nearest_neighbours_Å": {"Ni–Ga": 2.39}, "neighbours": {"Ni1": "6 Ga at 2.50 Å and 6 Ni (2 at 2.54 and 4 at 2.63 Å) [cuboctahedron]", "Ni2": "5 Ga (1 at 2.45, 2 at 2.48 and 2 at 2.50 Å) and 7 Ni at 2.50 to 2.64 Å [cuboctahedron]", "Ni3": "6 Ga at 2.39 to 2.61 Å and 6 Ni (2 at 2.61, 2 at 2.63 and 2 at 2.64 Å)", "Ga1": "8 Ni (4 at 2.39, 2 at 2.45 and 2 at 2.50 Å) and 4 Ga at 2.81 Å [distorted cuboctahedron]", "Ga2": "10 Ni at 2.42 to 2.61 Å and 2 Ga at 2.81 Å [cuboctahedron]"}, "lowest_mixture_of_other_formulas": [{"formula": "Ni13Ga9", "space_group": "C2/m", "share_of_atoms": 0.55, "formation_energy_eV_per_atom": -0.376, "structure_is_from": "the Materials Project"}, {"formula": "Ni2Ga", "space_group": "Pmma", "share_of_atoms": 0.45, "formation_energy_eV_per_atom": -0.333, "structure_is_by_analogy": true}], "energy_above_that_mixture_meV_per_atom": -1}, "measured": ["Measured on Ga3Ni5 (Cmmm): volume 11.92 Å³/atom (diffraction)."], "notes_on_the_results": {"notes": ["Another structure of this formula, a measured one (COD 1523251) in space group Cmmm, lies 2 meV per atom below the crystal, which counts as a tie, and has nearly the same volume.", "The relaxed crystal is itself among the listed phases, one built by analogy with a form of Pd₅Ga₃.", "No lower state came from starting with parallel spins."]}, "run_times": {"relaxation_and_ground_state": ["The learned potential PET-OMat, first guess at the structure, which DFT may not use (16 atoms): 10 s on 4 vCPUs (AMD EPYC).", "r²SCAN single point, 2 runs (16 atoms): 12 s (180 k-points, light settings) and 24 s (48 k-points, spin-polarised) on 4 vCPUs (Intel Xeon).", "r²SCAN single point, 3 runs (16 atoms): from 9 s (180 k-points, spin-polarised, light settings) to 21 s (504 k-points) on 16 vCPUs (Intel Xeon), summing to 41 s.", "r²SCAN relaxation (16 atoms, 210 k-points, 5 steps): 20 s on 16 vCPUs (Intel Xeon).", "r²SCAN single point with band energies (16 atoms, 240 k-points, bands at 228 k-points): 33 s on 16 vCPUs (Intel Xeon).", "Together these used 28 vCPU-minutes."]}}